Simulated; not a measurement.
{"formula": "Sr2SnSe3", "space_group": "Immm", "property": "Seebeck coefficient against doping and temperature", "of": {"carriers": "electrons"}, "method": {"name": "Boltzmann equation at a constant relaxation time, on HSE06's bands with spin–orbit coupling, as our own script fitted them to its levels and r²SCAN's", "program": "The DFT code and BoltzTraP2 26.3.1", "known_error": "In our only tests with gaps over 1 eV in r²SCAN, on three oxides and TiCoSb, whose gaps reach 2.2 eV, it fell short of all 14 measured coefficients, typically by a third."}, "notes": ["BoltzTraP2 interpolated the bands from 672 k-points that symmetry leaves distinct, and misses further points near the edges by about 1 meV.", "Each mass is that of one parabolic band with as many electrons and the same conductivity or Seebeck coefficient.", "While one sign of carrier conducts, the coefficient depends on how the relaxation time changes with energy, and not on its length. The second set of values has scattering in proportion to the density of states, which in doped crystals missed measurements by more, nearly always falling short, and sometimes had the wrong sign.", "The highest power factor is sought among the dopings of 10¹⁷ to 10²¹ per cm³ that give the coefficient the carriers' own sign, and leave the Fermi level within 0.5 eV of the gap.", "Doping only moves the Fermi level in the static crystal's bands, which is crude at 10²¹ per cm³. Phonon drag and polarons are left out, and whether the crystal can be so doped or so heated isn't calculated.", "The remaining notes are on the crystal's structure and ground state.", "The gap in r²SCAN+rVV10 is typically 20 to 30% too narrow, by our tests."], "caution": "Some of these results are doubtful; see the notes after them.", "values": {"net_doping_per_cm3": [1e+18, 1e+19, 1e+20, 1e+21], "seebeck_coefficient_microvolt_per_K": {"300 K": [-496, -301, -123, -34], "600 K": [-586, -388, -199, -57], "900 K": [-638, -440, -247, -76]}, "seebeck_coefficient_with_scattering_by_density_of_states_microvolt_per_K": {"300 K": [-442, -250, -94, -50], "600 K": [-534, -338, -152, -63], "900 K": [-589, -392, -202, -72]}, "seebeck_coefficient_by_axis_microvolt_per_K": {"a": {"300 K": [-479, -284, -107, 9], "600 K": [-555, -358, -166, -27], "900 K": [-602, -404, -210, -98]}, "b": {"300 K": [-498, -302, -124, -35], "600 K": [-587, -390, -201, -57], "900 K": [-639, -441, -248, -75]}, "c": {"300 K": [-414, -217, -53, 3], "600 K": [-529, -334, -173, -31], "900 K": [-609, -413, -232, -87]}}, "conductivity_over_relaxation_time_1e18_per_ohm_m_s": {"300 K": [0.15, 1.5, 14, 110], "600 K": [0.14, 1.4, 14, 110], "900 K": [0.13, 1.3, 13, 110]}, "conductivity_over_relaxation_time_by_axis_1e18_per_ohm_m_s": {"a": {"300 K": [0.02, 0.2, 1.7, 5.2], "600 K": [0.016, 0.15, 1.4, 5.3], "900 K": [0.012, 0.12, 1.1, 5.9]}, "b": {"300 K": [0.42, 4.2, 41, 340], "600 K": [0.4, 4.0, 39, 320], "900 K": [0.38, 3.8, 37, 310]}, "c": {"300 K": [0.0051, 0.047, 0.21, 1.4], "600 K": [0.0026, 0.025, 0.19, 1.3], "900 K": [0.002, 0.02, 0.18, 1.3]}}, "undoped_seebeck_coefficient_microvolt_per_K": {"900 K": -339}, "undoped_seebeck_coefficient_with_scattering_by_density_of_states_microvolt_per_K": {"900 K": -709}, "undoped_seebeck_coefficient_by_axis_microvolt_per_K": {"a": {"900 K": -533}, "b": {"900 K": -339}, "c": {"900 K": 271}}, "undoped_conductivity_over_relaxation_time_1e18_per_ohm_m_s": {"900 K": 0.00055}, "undoped_conductivity_over_relaxation_time_by_axis_1e18_per_ohm_m_s": {"a": {"900 K": 4.5e-05}, "b": {"900 K": 0.0016}, "c": {"900 K": 1.4e-05}}, "undoped_carriers_of_each_sign_per_cm3": {"900 K": 2800000000000000.0}, "fermi_level_above_the_conduction_band_bottom_eV": {"300 K": [-0.08, -0.02, 0.07, 0.3], "600 K": [-0.22, -0.1, 0.04, 0.3], "900 K": [-0.39, -0.21, -0.01, 0.29]}, "conductivity_mass_in_electron_masses": {"300 K": [0.19, 0.19, 0.19, 0.25], "600 K": [0.2, 0.2, 0.21, 0.26], "900 K": [0.22, 0.22, 0.22, 0.27]}, "seebeck_mass_in_electron_masses": {"300 K": [1.0, 1.0, 1.0, 1.1], "600 K": [1.0, 1.0, 1.0, 0.96], "900 K": [1.0, 1.0, 1.0, 0.87]}, "highest_power_factor_over_relaxation_time_1e10_W_per_m_K2_s": {"300 K": 22, "600 K": 60, "900 K": 96}, "doping_at_that_power_factor_per_cm3": {"300 K": 7e+19, "600 K": 3e+20, "900 K": 3e+20}, "seebeck_coefficient_at_that_power_factor_microvolt_per_K": {"300 K": -147, "600 K": -126, "900 K": -155}, "gap_of_these_bands_eV": 1.79}, "structure": {"cell": {"a": 4.367, "b": 6.161, "c": 13.13}, "sites": [["Sr", "4i", 0, 0, 0.3341], ["Sn", "2a", 0, 0, 0], ["Se", "2d", 0.5, 0, 0.5], ["Se", "4j", 0.5, 0, 0.1638]], "relaxed_in": "r²SCAN+rVV10", "starting_structure": "a calculated one from the Alexandria database"}, "ground_state": {"method": "r²SCAN+rVV10", "program": "dft", "energy_above_hull_meV_per_atom": 38, "magnetic_order": "none"}, "notes_on_the_results": {"notes": ["The bands are r²SCAN's, corrected by a fit to HSE06's own levels at 45 k-points. Near the edges the fit misses a point that is left out of it by about 2 meV, on average.", "The bands have a gap of 1.79 eV, against a gap of 1.50 eV in r²SCAN with spin–orbit coupling.", "Within 0.3 eV of their bottom, the conduction bands have minima at the zone-boundary point k = (0.5, 0.5, 0) (2 valleys) and at the zone-boundary point k = (0, 0.5, 0.5) (2 valleys, 0.15 eV higher). Here k is in the reciprocal axes of the conventional cell. Valleys with a barrier of under 15 meV between them count as one.", "The undoped values hang on the gap, and the coefficient above all on the assumption that electrons and holes have the same relaxation time. At 900 K they hold only for a perfect crystal, since a real one's defects can outnumber so few carriers. At 900 K the coefficient can be tens of μV/K off, since the sums count no state over 18 kT from the Fermi level. At 300 and 600 K the gap is too wide for the sums to give them.", "The values without an axis are for grains of all orientations side by side. It can conduct under 5% as well along a and along c as it does at best, so the coefficient there is of little use."]}, "run_times": {"this_property": ["r²SCAN single point, 2 runs (6 atoms): 7 s (48 k-points) and 9 s (240 k-points) on 4 vCPUs (AMD EPYC).", "r²SCAN single point with band energies, 3 runs (6 atoms, 48 k-points): from 7 s (bands at 15 k-points) to 13 s (bands at 80 k-points) on 4 vCPUs (AMD EPYC), summing to 29 s.", "r²SCAN+SOC single point with band energies, 6 runs (6 atoms, 48 k-points): from 5 s (bands at 48 k-points) to 36 s (bands at 131 k-points) on 16 vCPUs, summing to 1.9 min.", "r²SCAN+SOC single point with band energies, 3 runs (6 atoms, 48 k-points): from 14 s (bands at 4 k-points) to 29 s (bands at 11 k-points) on 4 vCPUs, summing to 58 s.", "Gaussian-process model of a hybrid's correction to the bands, 3 runs: 1 to 2 s each on 4 vCPUs (AMD EPYC), summing to 4 s.", "HSE06+SOC single point with band energies, 2 runs (6 atoms, 32 k-points, light settings): 39 s (bands at 15 k-points) and 87 s (bands at 19 k-points) on 16 vCPUs.", "BoltzTraP2, band interpolation and Boltzmann transport (6 atoms, 5 bands, 672 irreducible k-points): 22 s on 4 vCPUs (AMD EPYC).", "BoltzTraP2, band interpolation and search for valleys (6 atoms, 5 bands, 672 irreducible k-points): 19 s on 4 vCPUs (AMD EPYC).", "Together these used 75 vCPU-minutes."]}}